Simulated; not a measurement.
{"formula": "Na2CePrSe4", "space_group": "P2/m", "property": "refractive index and optical absorption", "method": {"name": "r²SCAN+rVV10 by independent particles, moved to HSE06's gap, without excitons, local fields, phonons or spin–orbit coupling", "program": "our DFT code", "known_error": "We have no test on magnets or with 4f electrons held in the core, and in our tests on 54 other crystals with direct gaps over 1.2 eV, it missed the refractive index measured below the gap by 3% on average."}, "notes": ["Spin–orbit coupling, which is left out, splits a partly filled f shell, and may change the gap and this spectrum markedly.", "The onsets share the error of HSE06's gap. We have no test on such magnets, and in our tests on 44 magnetic insulators of 3d metals HSE06 missed the measured gap by 0.7 eV on average.", "The remaining notes are on the crystal's structure and ground state.", "Pr is calculated as trivalent, with its 4f electrons held in the core, so their moment and levels are left out. Its PAW file is pslibrary's, regenerated with an added f projector that was set by agreement with VASP.", "r²SCAN leaves the 4f electron of trivalent Ce at the Fermi level, which can make an insulator a metal. A partly filled 4f shell has several states in r²SCAN, and a calculation can end in one that is up to 0.1 eV per atom above the lowest.", "r²SCAN+rVV10 can choose the wrong magnetic order, or give one to a crystal that really has none."], "caution": "Some of these results are doubtful; see the notes after them.", "values": {"refractive_index_at_long_wavelengths": 2.2, "electronic_permittivity": 4.82, "refractive_index_at_589_nm": 2.28, "refractive_index_at_589_nm_by_polarisation": {"perpendicular to the bc plane": 2.19, "along b": 2.32, "along c": 2.33}, "birefringence_at_long_wavelengths": 0.112, "birefringence_at_589_nm": 0.134, "abbe_number": null, "onset_of_direct_absorption_at_1_per_μm_eV": 2.88, "onset_above_band_gap_eV": 0.19, "onset_of_direct_absorption_at_10_per_μm_eV": 4.74, "direct_absorption_at_589_nm_per_μm": 0, "efficiency_of_an_ideal_solar_cell_0.5_μm_thick_by_direct_absorption_percent": 4.6}, "structure": {"cell": {"a": 7.297, "b": 4.291, "c": 7.432, "beta": 109.84}, "sites": [["Na", "1a", 0, 0, 0], ["Na", "1f", 0, 0.5, 0.5], ["Ce", "1e", 0.5, 0.5, 0], ["Pr", "1g", 0.5, 0, 0.5], ["Se", "2m", 0.2591, 0, 0.7534], ["Se", "2n", 0.2584, 0.5, 0.2523]], "relaxed_in": "r²SCAN+rVV10", "starting_structure": "a calculated one from the Alexandria database"}, "ground_state": {"method": "r²SCAN+rVV10", "program": "our DFT code", "energy_above_hull_meV_per_atom": 0, "magnetic_order_without_the_4f_moments_of_Pr": "antiferromagnetic", "kind_of_order_is_decided_in_this_method": false}, "notes_on_the_results": {"notes": ["Every transition is moved up by 1.86 eV, which makes the least direct gap 2.69 eV, as in HSE06. That is also its band gap.", "The transition across r²SCAN+rVV10's least direct gap is weak: its Kane energy 2|p|²/m is 0.01 eV, as a mean over polarisations. The first transition at that point whose mean Kane energy is 1 eV or more lies 2.10 eV higher.", "Some polarisation reaches 1 per μm at 2.82 eV, but from 4.00 to 4.42 eV none does, and only at 4.52 eV do they all. The first polarisation lies at 8° from c and the last nearly perpendicular to the bc plane, 90° apart. In between, the strongest absorption falls back to 0.49 per μm, at 3.78 eV.", "Up to 10 eV, the mean ε₂, smoothed by 0.1 eV, has peaks of 7.6 at 5.4 eV and 9.9 at 7.9 eV.", "The mean index rises by 0.0711 from 656 to 486 nm, for an Abbe number of 18.0, which doesn't count, since the crystal absorbs at or near those wavelengths.", "Sunlight (AM1.5G) offers 4.1 mA/cm² above the band gap of 2.69 eV, of which a film 500 nm thick on a mirror, with no reflection at its front, absorbs 2.1. With only the radiative loss of a perfect absorber with that gap, a film's efficiency would be 4.6%. That is as uncertain as the absorption near the edge.", "The shift exceeds the gap that it corrects, so the strength of the absorption near the edge is uncertain. Where that absorption is strong, the index is uncertain too, even at long wavelengths. In a magnet one shift for all transitions is crude, and those within an ion's own shell, which colour many such crystals, are missing. The 4f electrons of Pr are held in the core, so every transition from or to them is missing, and the real crystal can absorb light below these onsets. r²SCAN+rVV10 misplaces the f levels of Ce, so the transitions from or to them are unreliable.", "A weaker band lies below the main absorption, and the onset at 1 per μm may be either's.", "The remaining notes are on the crystal's structure and ground state.", "The magnetic order is undecided, since the lowest states are too close to rank with confidence.", "Beside the open 4f shell of trivalent Ce, the gap in r²SCAN+rVV10 usually opens at the 4f levels, and one of this size was typically a third of HSE06's in our tests."]}, "run_times": {"this_property": ["Our DFT code, HSE06 single point with band energies (16 atoms, 20 k-points, bands at 7 k-points, spin-polarised): 14 min on 16 vCPUs (Intel Xeon).", "Our DFT code, r²SCAN+rVV10 single point with independent-particle optics, 2 runs (16 atoms, 90 k-points, spin-polarised): 85 s (1 k-point for the optics, 59 empty bands) and 24 min (113 empty bands, k·p interpolation between the k-points) on 16 vCPUs (Intel Xeon).", "Together these used 11 vCPU-hours."]}}